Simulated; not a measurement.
{"formula": "Fe2NiSi", "space_group": "I4/mmm", "property": "magnetic ground state among collinear orders", "method": {"name": "r²SCAN", "program": "dft", "known_error": "On metals of V to Ni other than oxides and halides in our tests, it told rightly whether a magnet has a net moment or is an antiferromagnet in 82 of 96, made strong magnets' net moments 14% too large on average, and gave moments to 13 of 22 that have no magnetic order. Its competing phases and elements may have used any of our builds. Put on one zero, their energies agreed within 0.13 meV per atom in nine of ten, but about one magnetic run in fifty ended in another state."}, "notes": ["The moments are spins alone, and a site's is that within a sphere whose radius is about 0.4 of its atom's shortest bond.", "Moments that are too large can reverse the polarisation's sign, as they do in iron.", "r²SCAN puts the magnetic metals Cr, Fe and Co too low in energy beside many of their compounds, so one that has been made can seem unstable, most of all where that element is among its competing phases.", "In our tests r²SCAN made most magnetic metals' net moments too large, a few by over half. A weak moment can be several times too large, and even a large one may not be real."], "caution": "Some of these results are doubtful; see the notes after them.", "structure": {"cell": {"a": 3.438, "c": 7.519}, "sites": [["Fe", "4d", 0, 0.5, 0.25], ["Ni", "2a", 0, 0, 0], ["Si", "2b", 0, 0, 0.5]], "relaxed_in": "r²SCAN", "starting_structure": "a calculated one from the Alexandria database"}, "values": {"magnetic_order": "ferromagnetic", "kind_of_order_is_decided_in_this_method": true, "net_moment_μB_per_formula_unit": 5.11, "magnetisation_T": 1.34, "site_moments_μB": {"Fe": 2.53, "Ni": 0.39, "Si": -0.11}, "spin_polarisation_at_fermi_level_percent": -6, "list_of_orders": [{"order": "parallel spins", "energy_meV_per_magnetic_atom": 0}, {"order": "spins opposed in none of the Fe–Fe pairs at 2.43 Å and half at 3.76 Å", "energy_meV_per_magnetic_atom": 47}, {"order": "spins opposed in none of the Fe–Fe pairs at 2.43 Å and all at 3.76 Å", "energy_meV_per_magnetic_atom": 97}, {"order": "spins opposed in half of the Fe–Fe pairs at 2.43 Å and half at 3.76 Å", "energy_meV_per_magnetic_atom": 250}, {"order": "spins opposed in all of the Fe–Fe pairs at 2.43 Å and none at 3.76 Å", "energy_meV_per_magnetic_atom": 541}]}, "measured": ["Measured on Fe2NiSi (inverse Heusler, Hg2CuTi type, F-43m): saturation moment per atom 1.025 μB (SQUID magnetometry)."], "ground_state": {"method": "r²SCAN", "program": "dft", "energy_above_hull_meV_per_atom": 31}, "notes_on_the_results": {"notes": ["By their coarse meshes of k-points, the list's energies can be several meV off.", "The polarisation is averaged over about 0.1 eV, and is negative since it favours the minority spin.", "Another structure of this formula, one from the Materials Project in space group F-43m, lies 18 meV per atom below the crystal.", "This is the lowest state found from 12 collinear starts. The list's distances and energies, per Fe, are from rougher runs with fewer k-points, on the structure relaxed from parallel spins. With the two compared states relaxed and with the full k-points, the best other state of short period (spins opposed in none of the pairs at 2.43 Å and all at 3.76 Å) lies 90 meV per Fe higher. An order that turns over less often, as with two layers up and two down, or unevenly, as with one spin in four, lies closer to parallel spins, at +47 meV per Fe in the rougher runs, but isn't counted as the best other state. The list leaves out further states, from +250 up."]}}